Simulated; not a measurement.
{"material": "amorphous SiO₂/largely crystalline HfO₂ with an oxide layer of 75% Sr and 25% Te", "family": "dipole layers between amorphous silica and largely crystalline hafnia", "design": {"dopant": "Te", "codopant": "Sr", "share": 75}, "added_cations_1e14_per_cm2": {"Sr": 5.44, "Te": 1.81}, "method": "Learned potentials made this structure. NEP89 quenched the two films, and PET-MAD relaxed them, and then, with every mass set to 25 u, melted the middle of the stack at 5000 K, held it at 3200 K for 4.5 ps, cooled it to 1400 K in 9 ps and then to 100 K, and relaxed it. r²SCAN at 500 eV (PAW, Γ point, dipole correction) then relaxed it for up to 12 steps, towards 0.12 eV/Å. Atoms tagged 0 stayed where the potentials put them, and those tagged 2 moved as one body. The undoped stacks' and crystalline oxides' values were calculated beforehand in the DFT code, with the same PAW files. A threshold shift is the vacuum step of a blank, which is the same stack with a layer of HfO₂, less this stack's.", "check_against_measurements": "This method missed its check: for six elements, differences between mean shifts were 0.32 V off, where 0.25 was allowed and predicting no change gives 0.44. That supports a large change's direction, and not its size. The other quantities are unchecked. Measured with Sr alone, in other stacks: the most negative of five caps of unknown dose (Kirsch et al., Applied Physics Letters, 2008), whose shifts were 0.25 to 0.6 V in size (Sivasubramani et al., VLSI Symposium 2007). No measured shift was compared for Te.", "limits": "There is no silicon channel, gate metal or fixed charge, and the layer was put at the interface by hand. The potentials have no explicit long-range electrostatics. PET-MAD's energies favour large dipoles more than r²SCAN's do, so it probably exaggerates differences between layers. The slab's free faces can set its gap. The melt's height is fixed by an assumed volume for each oxide, which the added thickness mostly repeats.", "note": "This is one small glass. Its step scatters from glass to glass by 0.6 to 1.2 V, depending on the layer, so only the mean of many is a prediction. A state's shares are as the DFT code divides it among the atoms, and another division would give other shares.", "zero_of_the_shifts": "The blank only adds HfO₂ to HfO₂, which should shift nothing, yet its vacuum step lies 0.26 ± 0.05 V from that of the stack with no layer, for an unknown cause. So the zero of these shifts is unsure by about that much, and those from the blank were mostly more negative than the measured ones.", "threshold_shift_of_all_cells_V": {"mean": -1.175, "standard_error": 0.09, "cells": 128, "mean_from_the_stack_with_no_layer": -0.911}, "r2SCAN": {"vacuum_step_hafnia_less_silica_eV": -1.289, "slab_gap_eV": 3.308, "highest_filled_state_shares": {"Si": 0.03, "O": 0.96, "Hf": 0.0, "Sr": 0.01, "Te": 0.0}, "lowest_empty_state_shares": {"Si": 0.02, "O": 0.48, "Hf": 0.11, "Sr": 0.01, "Te": 0.38}, "threshold_shift_V": -0.116, "largest_force_left_eV_per_angstrom": 0.093, "dopants": {"Sr": {"effective_coordination_number": 5.29, "oxygen_bond_angstrom": 2.524, "share_of_its_oxygens_on_Si": 0.59, "share_of_its_oxygens_on_Hf": 0.37}, "Te": {"effective_coordination_number": 3.4, "oxygen_bond_angstrom": 1.927, "share_of_its_oxygens_on_Si": 0.29, "share_of_its_oxygens_on_Hf": 0.57}}, "Si_O_Si_bridges": 43, "oxygens_on_one_Si": 10, "O_O_bonds": 0}, "structure_from_the_learned_potentials": {"cell_angstrom": [10.5, 10.5, 29.0], "elements": "Si O Si O O Si Si O Si O O O O Si O Si O O O O Si O Si O O Si Si Si O O O O Si O O Si O O O Si O O O Si O Si O O O O O O O Si Si O O O O O O O Si Si Si O Si O O Si O O O Hf O O O Hf Hf O Hf O O O O O O O O O O Hf O O O Hf O O O Hf O O O O O Hf O O O Hf O Hf O Hf Hf O Hf O O O O O Hf Hf O Hf Hf O O O Hf O Hf Hf O O Hf O O O Hf O Hf Hf O O Sr Sr O Te O Te O O O O Sr Sr O O Sr Sr", "tags": "000011000110111111111010000111101010110101001101010011001110000000001100122111212212122122211111112122112221221221221211122211112212211221222111111111111111111111", "positions_angstrom": [[4.75, 7.036, 8.668], [2.42, 5.132, 5.922], [0.911, 1.338, 6.187], [9.968, 1.146, 5.418], [6.696, 9.918, 11.902], [7.865, 6.202, 9.162], [4.015, 5.354, 6.3], [6.361, 6.863, 8.878], [9.177, 10.267, 5.851], [8.934, 7.335, 8.897], [3.332, 9.869, 11.333], [8.077, 5.046, 8.02], [9.54, 0.466, 14.191], [9.684, 0.802, 12.618], [5.181, 4.493, 11.497], [10.467, 8.281, 12.004], [2.809, 4.673, 10.496], [0.363, 8.135, 10.412], [4.404, 0.578, 9.176], [2.202, 9.117, 9.04], [1.591, 4.615, 9.456], [4.184, 5.686, 7.908], [3.005, 10.375, 9.882], [8.884, 2.545, 8.133], [4.571, 6.675, 5.511], [6.017, 2.934, 6.274], [1.333, 4.062, 6.515], [6.832, 0.968, 11.533], [0.779, 7.853, 13.281], [3.592, 6.23, 12.675], [2.044, 1.227, 10.049], [9.097, 10.41, 7.491], [8.111, 4.233, 14.409], [2.568, 8.235, 5.531], [4.609, 3.521, 13.964], [8.727, 3.839, 7.159], [0.406, 1.775, 12.173], [6.953, 1.074, 9.859], [7.56, 3.459, 6.07], [7.959, 6.352, 12.329], [10.188, 4.301, 6.522], [5.671, 1.946, 12.05], [1.618, 2.688, 5.681], [0.97, 7.788, 8.883], [1.218, 6.169, 9.05], [0.726, 1.935, 10.579], [4.386, 8.223, 7.607], [8.289, 1.441, 12.09], [6.209, 0.022, 7.526], [9.94, 0.986, 9.937], [0.701, 8.116, 7.349], [10.209, 9.089, 5.33], [0.573, 3.516, 10.182], [3.925, 5.539, 11.286], [6.171, 10.5, 5.896], [0.667, 1.459, 7.786], [7.836, 5.726, 10.786], [7.07, 3.686, 13.314], [4.221, 6.857, 10.214], [5.818, 1.536, 5.435], [7.659, 10.104, 5.321], [1.819, 3.884, 8.037], [4.148, 8.184, 5.985], [5.887, 1.155, 8.636], [1.2, 8.951, 6.045], [4.926, 4.071, 5.882], [9.696, 1.158, 8.377], [5.078, 9.391, 5.395], [8.788, 5.488, 13.556], [5.562, 3.45, 12.699], [1.77, 10.483, 6.056], [5.759, 2.565, 7.845], [6.707, 7.832, 19.984], [4.281, 2.587, 23.255], [0.28, 9.59, 21.667], [9.358, 4.303, 19.56], [4.087, 1.883, 18.465], [5.428, 9.406, 19.583], [6.947, 7.837, 22.152], [1.287, 9.543, 18.004], [4.283, 6.085, 23.254], [3.138, 0.837, 23.677], [6.467, 0.821, 19.958], [5.58, 7.835, 23.624], [2.578, 8.02, 16.121], [0.283, 6.089, 21.666], [5.531, 9.589, 21.668], [9.266, 6.031, 17.749], [0.328, 4.336, 23.621], [8.057, 2.587, 21.863], [8.059, 6.087, 21.861], [2.721, 4.486, 18.159], [3.465, 4.044, 16.456], [6.702, 6.168, 17.987], [1.464, 2.627, 18.001], [5.332, 6.13, 19.493], [8.937, 7.643, 12.089], [9.344, 0.978, 19.741], [8.387, 4.337, 23.674], [0.023, 6.055, 19.47], [5.528, 2.588, 21.668], [3.139, 7.838, 23.676], [3.002, 0.516, 16.098], [1.431, 7.829, 19.994], [0.278, 2.586, 21.664], [9.532, 2.586, 23.251], [3.136, 4.338, 23.679], [3.938, 6.28, 17.934], [5.578, 4.336, 23.624], [9.535, 9.586, 23.255], [6.673, 2.66, 18.003], [9.532, 6.086, 23.252], [0.331, 0.838, 23.624], [7.913, 4.474, 18.021], [1.696, 4.337, 22.151], [2.809, 9.588, 21.864], [2.467, 0.776, 18.131], [5.531, 6.086, 21.667], [8.433, 7.962, 16.033], [9.128, 9.743, 18.001], [1.384, 4.351, 19.997], [8.389, 0.839, 23.679], [4.283, 9.587, 23.253], [6.946, 0.837, 22.153], [7.884, 0.982, 16.128], [10.476, 9.604, 19.531], [8.065, 7.869, 17.951], [6.723, 4.409, 19.938], [2.806, 2.588, 21.866], [2.81, 6.086, 21.864], [5.45, 2.743, 19.594], [5.579, 0.839, 23.626], [1.695, 0.836, 22.149], [2.713, 7.893, 18.381], [1.408, 6.11, 17.963], [8.058, 9.587, 21.87], [1.698, 7.837, 22.15], [1.455, 0.824, 19.97], [8.389, 7.834, 23.678], [0.33, 7.838, 23.622], [6.945, 4.337, 22.15], [9.216, 2.592, 17.662], [7.857, 0.806, 18.302], [0.074, 2.658, 19.502], [3.795, 9.715, 18.448], [4.184, 4.352, 19.584], [7.34, 9.191, 14.377], [8.338, 9.234, 10.006], [6.639, 6.924, 13.028], [9.636, 1.655, 15.832], [9.946, 9.85, 11.971], [2.87, 9.48, 14.938], [4.695, 9.149, 14.621], [7.52, 4.49, 15.884], [4.169, 7.778, 19.891], [6.637, 9.572, 17.977], [4.358, 5.751, 14.976], [4.762, 8.369, 12.171], [9.429, 7.809, 19.574], [9.382, 3.172, 14.67], [4.95, 2.264, 15.988], [10.433, 6.853, 15.4]]}, "structure_after_r2SCAN": {"cell_angstrom": [10.5, 10.5, 29.0], "elements": "Si O Si O O Si Si O Si O O O O Si O Si O O O O Si O Si O O Si Si Si O O O O Si O O Si O O O Si O O O Si O Si O O O O O O O Si Si O O O O O O O Si Si Si O Si O O Si O O O Hf O O O Hf Hf O Hf O O O O O O O O O O Hf O O O Hf O O O Hf O O O O O Hf O O O Hf O Hf O Hf Hf O Hf O O O O O Hf Hf O Hf Hf O O O Hf O Hf Hf O O Hf O O O Hf O Hf Hf O O Sr Sr O Te O Te O O O O Sr Sr O O Sr Sr", "tags": "000011000110111111111010000111101010110101001101010011001110000000001100122111212212122122211111112122112221221221221211122211112212211221222111111111111111111111", "positions_angstrom": [[4.75, 7.036, 8.668], [2.42, 5.132, 5.922], [0.911, 1.338, 6.187], [9.968, 1.146, 5.418], [6.659, 9.981, 11.767], [7.882, 6.239, 9.1], [4.015, 5.354, 6.3], [6.361, 6.863, 8.878], [9.177, 10.267, 5.851], [8.91, 7.382, 8.754], [3.228, 9.928, 11.385], [8.077, 5.046, 8.02], [9.633, 0.468, 14.082], [9.721, 0.839, 12.514], [5.195, 4.589, 11.242], [10.431, 8.345, 11.906], [2.758, 4.711, 10.508], [0.281, 8.135, 10.329], [4.442, 0.55, 9.236], [2.193, 9.139, 9.062], [1.572, 4.636, 9.44], [4.184, 5.686, 7.908], [2.982, 10.399, 9.902], [8.884, 2.545, 8.133], [4.571, 6.675, 5.511], [6.017, 2.934, 6.274], [1.333, 4.062, 6.515], [6.858, 1.027, 11.426], [0.8, 7.9, 13.126], [3.634, 6.285, 12.617], [2.072, 1.295, 10.007], [9.097, 10.41, 7.491], [8.1, 4.328, 14.099], [2.568, 8.235, 5.531], [4.733, 3.672, 13.72], [8.727, 3.839, 7.159], [0.432, 1.84, 12.127], [7.038, 1.112, 9.774], [7.56, 3.459, 6.07], [7.949, 6.466, 12.23], [10.188, 4.301, 6.522], [5.692, 2.032, 11.862], [1.618, 2.688, 5.681], [0.97, 7.788, 8.883], [1.211, 6.179, 9.024], [0.74, 1.986, 10.532], [4.386, 8.223, 7.607], [8.286, 1.453, 12.075], [6.209, 0.022, 7.526], [9.955, 1.029, 9.932], [0.701, 8.116, 7.349], [10.209, 9.089, 5.33], [0.535, 3.558, 10.147], [3.903, 5.598, 11.222], [6.171, 10.5, 5.896], [0.667, 1.459, 7.786], [7.913, 5.807, 10.714], [7.175, 3.848, 12.882], [4.148, 6.924, 10.168], [5.818, 1.536, 5.435], [7.659, 10.104, 5.321], [1.819, 3.884, 8.037], [4.148, 8.184, 5.985], [5.887, 1.155, 8.636], [1.2, 8.951, 6.045], [4.926, 4.071, 5.882], [9.696, 1.158, 8.377], [5.078, 9.391, 5.395], [8.841, 5.62, 13.395], [5.633, 3.571, 12.432], [1.77, 10.483, 6.056], [5.759, 2.565, 7.845], [6.369, 8.045, 19.441], [3.936, 2.804, 22.729], [-0.065, 9.808, 21.14], [9.036, 4.511, 19.148], [3.723, 2.029, 18.04], [5.083, 9.626, 19.044], [6.601, 8.054, 21.626], [0.928, 9.744, 17.487], [3.938, 6.303, 22.728], [2.792, 1.055, 23.15], [6.126, 1.022, 19.454], [5.234, 8.053, 23.098], [2.335, 8.29, 15.675], [-0.063, 6.306, 21.14], [5.186, 9.807, 21.142], [8.929, 6.204, 17.335], [-0.018, 4.554, 23.095], [7.711, 2.804, 21.337], [7.714, 6.304, 21.335], [2.406, 4.676, 17.642], [3.298, 4.135, 16.055], [6.344, 6.345, 17.425], [1.122, 2.851, 17.489], [4.997, 6.337, 18.959], [8.874, 7.801, 12.025], [8.996, 1.176, 19.279], [8.042, 4.554, 23.148], [-0.282, 6.256, 18.977], [5.183, 2.805, 21.142], [2.794, 8.055, 23.15], [2.593, 0.744, 15.579], [1.106, 8.031, 19.47], [-0.068, 2.803, 21.137], [9.187, 2.803, 22.725], [2.791, 4.555, 23.153], [3.611, 6.476, 17.402], [5.233, 4.553, 23.098], [9.19, 9.803, 22.728], [6.321, 2.835, 17.502], [9.186, 6.303, 22.725], [-0.015, 1.055, 23.097], [7.608, 4.643, 17.593], [1.35, 4.554, 21.624], [2.464, 9.805, 21.338], [2.097, 0.976, 17.592], [5.186, 6.304, 21.141], [8.217, 8.092, 15.639], [8.774, 9.941, 17.539], [1.073, 4.57, 19.478], [8.044, 1.056, 23.152], [3.938, 9.805, 22.727], [6.6, 1.054, 21.627], [7.691, 1.188, 15.676], [10.142, 9.808, 19.03], [7.744, 8.034, 17.51], [6.386, 4.622, 19.419], [2.461, 2.805, 21.339], [2.464, 6.303, 21.338], [5.089, 2.948, 19.08], [5.234, 1.056, 23.099], [1.35, 1.054, 21.623], [2.395, 8.112, 17.847], [1.073, 6.31, 17.412], [7.712, 9.805, 21.344], [1.352, 8.054, 21.624], [1.1, 1.04, 19.447], [8.043, 8.052, 23.152], [-0.016, 8.056, 23.096], [6.6, 4.554, 21.624], [8.887, 2.806, 17.285], [7.523, 1.007, 17.849], [-0.255, 2.865, 19.018], [3.44, 9.936, 17.936], [3.852, 4.568, 19.077], [7.174, 9.531, 14.228], [8.299, 9.244, 9.893], [6.592, 6.955, 12.904], [9.503, 1.774, 15.579], [10.001, 9.92, 11.837], [2.629, 9.685, 14.434], [4.497, 9.502, 14.355], [7.345, 4.593, 15.486], [3.845, 7.988, 19.346], [6.287, 9.79, 17.431], [4.576, 5.847, 14.852], [4.775, 8.419, 12.054], [9.107, 8.007, 19.098], [9.333, 3.253, 14.394], [4.659, 2.246, 15.56], [10.326, 7.003, 15.167]]}, "run_times": ["melt and quench of 2 cells with the learned potential PET-MAD, 64 runs (162 atoms): 2,706 to 5,179 s each on 4 vCPUs (AMD EPYC, Intel Xeon).", "r²SCAN relaxation, 128 runs (162 atoms): 121 to 1,333 s each on 16 vCPUs (AMD EPYC, Intel Xeon).", "HSE06 single point, 4 runs (162 atoms): 609 to 1,243 s each on 16 vCPUs (AMD EPYC, Intel Xeon)."]}